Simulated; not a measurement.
{"formula": "Ba5Ca", "space_group": "Cmmm", "property": "Bader charges", "method": {"name": "r²SCAN, with Bader's analysis of the density", "program": "our DFT code", "known_error": "In our tests on over 100 crystals, our DFT code's and VASP's mean charges of an element differed by 0.01 e in the median, and by about 0.3 e at most, in perchlorates, where our DFT code's match a calculation with all the electrons."}, "notes": ["Sites are numbered by element in the order of the structure's list, and are given only where an element's atoms differ by 0.05 e or more.", "A Bader charge is not an oxidation state: in a salt it's usually smaller, and in an alloy it also counts how the atoms share the space.", "Our own script averages the atoms' charges, and gives any maximum of the density on a bond between two like atoms of a non-metal or metalloid to those atoms."], "caution": "Some of these results are doubtful; see the notes after them.", "values": {"mean_charges_e": null}, "structure": {"cell": {"a": 7.059, "b": 21.343, "c": 4.944}, "sites": [["Ba", "2a", 0, 0, 0], ["Ba", "4i", 0, 0.3407, 0], ["Ba", "4j", 0, 0.1645, 0.5], ["Ca", "2c", 0.5, 0, 0.5]], "relaxed_in": "r²SCAN", "starting_structure": "a calculated one from the Alexandria database"}, "ground_state": {"method": "r²SCAN", "program": "our DFT code", "energy_above_hull_meV_per_atom": 1, "magnetic_order": "ferromagnetic", "kind_of_order_is_decided_in_this_method": false}, "notes_on_the_results": {"notes": ["A run for this analysis departs from the ground state's: a moment differs by 0.26 μB. So one of the two isn't converged, or they are in different states. For that reason its figures, which follow, don't count as the crystal's values.", "Bader charges, in e, as each element's mean: Ba +0.21 and Ca −1.04.", "Where an element's atoms differ, their charges by site are: Ba1 +0.48, Ba2 +0.28 and Ba3 +0.00.", "The atoms' regions have mean volumes, in Å³, of: Ba 59.0 and Ca 77.6.", "The remaining notes are on the crystal's structure and ground state.", "The magnetic order is undecided, since the lowest states are too close to rank with confidence. DFT often gives a metal weak moments that the real one lacks, so this one's may not be real."]}, "run_times": {"this_property": ["Our DFT code, r²SCAN single point with Bader charges, 2 runs (6 atoms, 240 k-points, spin-polarised): 79 s to 1.7 min each on 16 vCPUs (Intel Xeon)."]}}